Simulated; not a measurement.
{"formula": "RuAl2", "space_group": "Fddd", "property": "band gap under pressure", "method": {"name": "r²SCAN, from cells of slightly less and more volume with the shape and atoms relaxed, at 0 K", "program": "dft", "known_error": "In our tests of r²SCAN on nine mostly stiff crystals without moments, the gap's dE/d ln V was on average 1.0 eV from the measured one and its dE/dP 7 meV per GPa, though a soft crystal's error per GPa can be many times that."}, "notes": ["The remaining notes are on the crystal's structure and ground state.", "In an intermetallic compound, boride, carbide or silicide of a transition metal, the gap in r²SCAN can be too wide as well as too narrow."], "caution": "Some of these results are doubtful; see the notes after them.", "values": {"gap_slope_with_pressure_meV_per_GPa": 2.0, "gap_slope_with_log_volume_eV": -0.37, "least_direct_gap_slope_with_log_volume_eV": -1.75, "hydrostatic_bulk_modulus_GPa": 183}, "structure": {"origin_choice": 2, "cell": {"a": 4.706, "b": 7.979, "c": 8.783}, "sites": [["Ru", "8a", 0.125, 0.125, 0.125], ["Al", "16f", 0.125, 0.454, 0.125]], "relaxed_in": "r²SCAN", "starting_structure": "a calculated one from the Materials Project"}, "ground_state": {"method": "r²SCAN", "program": "dft", "energy_above_hull_meV_per_atom": 0, "band_gap_eV": 0.17, "magnetic_order": "none"}, "notes_on_the_results": {"notes": ["With 1% less and more volume (steps of 0.01 in ln V), and the shape and atoms relaxed, the pressure changes by +1.87 and −1.79 GPa, which is a bulk modulus of 183 GPa. Each 1% of volume changes a by 0.33%, b by 0.39% and c by 0.28%.", "The r²SCAN gap changes by +4 meV when squeezed and by −4 meV when stretched, so dE/d ln V is −0.37 eV and dE/dP is 2.0 meV per GPa.", "The least direct gap changes by +18 meV when squeezed and by −17 meV when stretched, so its dE/d ln V is −1.75 eV and its dE/dP is 9.6 meV per GPa.", "A slope of under 1 eV in the volume is within the method's error, so even its sign is unsure."]}, "run_times": {"this_property": ["r²SCAN relaxation in a fixed cell, 6 runs (6 atoms, 8×8×8 k-mesh): from 9 s (2 steps) to 13 s (1 step) on 4 vCPUs, summing to 66 s.", "r²SCAN single point with band energies, 3 runs (6 atoms, 256 k-points, bands at 261 k-points): 13 to 17 s each on 4 vCPUs, summing to 47 s.", "Together these used 7.5 vCPU-minutes."]}}